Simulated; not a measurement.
{"formula": "MgPt2O6", "space_group": "P-31m", "property": "band gap", "method": {"name": "HSE06, without phonons or spin–orbit coupling", "program": "dft", "known_error": "In our tests HSE06 and r²SCAN disagreed on which magnets are half-metals, as on Co₂MnSi and Co₂FeSi, and we have no test of one spin's gap against measurement."}, "notes": ["HSE06 exaggerates a metal's splitting of the spins, and can make a half-metal of one that really has no such gap, or no moments.", "The calculation keeps the crystal's symmetry, so it could miss a gap that needs orbitals or charges to order, or atoms to pair.", "Spin–orbit coupling, which is left out, can open a gap in a partly filled 4d or 5d shell.", "The remaining notes are on the crystal's structure and ground state.", "Without a U, r²SCAN can turn an insulating oxide or halide with moments into a metal.", "r²SCAN can give a metal moments that are too large, or that the real one lacks, and can choose the wrong order."], "caution": "The crystal's structure or ground state is in some doubt; see the notes after the results.", "structure": {"cell": {"a": 5.145, "c": 4.316}, "sites": [["Mg", "1a", 0, 0, 0], ["Pt", "2d", "1/3", "2/3", 0.5], ["O", "6k", 0.3473, 0, 0.2578]], "relaxed_in": "r²SCAN", "starting_structure": "a calculated one from the Alexandria database"}, "values": {"band_gap_eV": 0.0, "gap_of_one_spin_eV": 3.71, "sizes_of_the_largest_moments_within_atomic_spheres_μB": {"O": 0.24, "Pt": 0.22}}, "ground_state": {"method": "r²SCAN", "program": "dft", "energy_above_hull_meV_per_atom": 91, "band_gap_eV": 0.0, "band_gap_with_spin_orbit_eV": 0.0, "magnetic_order": "ferromagnetic"}, "notes_on_the_results": {"notes": ["The valence and conduction bands overlap, by at least 0.50 eV.", "It is a half-metal in HSE06: the majority spin has a gap of 3.71 eV, with the Fermi level about 0.9 eV above the gap's lower edge.", "In r²SCAN it is a half-metal too.", "The remaining notes are on the crystal's structure and ground state.", "The Pt ions lie on a symmetry axis and, by a rough count from the net moment, may have their d level partly filled, and no run started from a Jahn–Teller distortion that alternates from ion to ion. So r²SCAN could have missed a gap that needs such a distortion, or an order of the orbitals or charges.", "Spin–orbit coupling takes the ground state's density of states at the Fermi level from 0.26 to 0.38 per eV per atom."]}, "run_times": {"this_property": ["HSE06 single point with band energies (9 atoms, 162 k-points, bands at 10 k-points, spin-polarised): 47 s on 16 vCPUs (AMD EPYC).", "PBEsol+U single point (9 atoms, 36 k-points, spin-polarised): 5 s on 4 vCPUs (AMD EPYC).", "HSE06 single point (9 atoms, 162 k-points, spin-polarised): 25 s on 16 vCPUs (AMD EPYC).", "Together these used 20 vCPU-minutes."]}}